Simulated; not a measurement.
{"formula": "Rh5SnB2", "space_group": "Immm", "property": "orbital make-up of the electronic states", "method": {"name": "r²SCAN, with Löwdin's projections of the states", "program": "our DFT code", "known_error": "In our tests on 61 crystals, our DFT code and VASP agreed within 0.05 eV on a centre and 1 point on a share nine times in ten, but another choice of orbitals often changes a share by 10 to 60% of itself, and typically moves a centre by 0.1 eV, or by 0.3 for an early metal's d and 0.7 for a metal's p."}, "notes": ["Our DFT code projects the states on free atoms' orbitals, made orthogonal by Löwdin's method, and our own script averages over energy, so counts and shares are approximate.", "A shell's centre is the mean energy of the middle 80% of its filled states, over all its element's atoms, and its marks are the means around their 10% and 90% points. Its count includes its share of the bonds, so a formally empty shell has one too.", "Energies are from the Fermi level, and states are counted down to −12 eV, or −17 for Sn 5s, Sn 5p and B 2p. A shell may have gaps between its marks, so its centre is a mean and needn't be a level. Weight in a distant band can pull a mark far out, and the centre too.", "Densities of states are of both spins, and are converged to about 5%, except beside narrow peaks and in dips. Those at the Fermi level are averaged over about 0.1 eV, so beside a steep edge they take in its tail.", "The rest of the states lies in shells that aren't named, such as most elements' outer s, or in no orbital, as between the atoms. Most metals' empty p shells aren't projected on, so their neighbours' counts and shares take in part of that weight.", "These states are calculated without spin–orbit coupling, which would split Sn 5p."], "structure": {"cell": {"a": 3.205, "b": 5.527, "c": 11.726}, "sites": [["Rh", "2a", 0, 0, 0], ["Rh", "8l", 0, 0.2582, 0.3434], ["Sn", "2d", 0.5, 0, 0.5], ["B", "4i", 0, 0, 0.1992]], "relaxed_in": "r²SCAN", "starting_structure": "a calculated one from the Alexandria database"}, "values": {"filled_shells": {"Rh 4d": {"electrons_per_atom": 8.2, "centre_eV": -2.85, "lower_mark_eV": -5.7, "upper_mark_eV": -0.7}, "Sn 5s": {"electrons_per_atom": 1.3, "centre_eV": -8.24, "lower_mark_eV": -10.1, "upper_mark_eV": -3.0}, "Sn 5p": {"electrons_per_atom": 2.5, "centre_eV": -3.99, "lower_mark_eV": -6.9, "upper_mark_eV": -1.1}, "B 2p": {"electrons_per_atom": 2.3, "centre_eV": -4.59, "lower_mark_eV": -6.2, "upper_mark_eV": -1.7}}, "states_at_the_fermi_level_per_eV_per_atom": 0.53, "mean_states_per_eV_per_atom_in_ranges_from_the_fermi_level": {"−1.5 to 0 eV": 1.06, "−0.3 to 0 eV": 0.67, "0 to 0.3 eV": 0.47, "0 to 1.5 eV": 0.4}, "shares_at_the_fermi_level_percent": {"Rh 4d": 79, "B 2p": 6, "Sn 5p": 5, "Sn 5s": 2, "the rest": 8}, "states_at_the_fermi_level_per_eV_per_atom_of_its_element": {"Rh 4d": 0.67, "Sn 5s": 0.084, "Sn 5p": 0.23, "B 2p": 0.13}}, "ground_state": {"method": "r²SCAN", "program": "our DFT code", "energy_above_hull_meV_per_atom": 53, "magnetic_order": "none"}, "notes_on_the_results": {"notes": ["Within 1.5 eV of the Fermi level the density of states, per eV and atom and averaged over about 0.1 eV, is highest (1.36) at −0.90 eV. It stays above half of that from −2.43 to −0.12 eV, which reaches beyond those 1.5 eV. Within 1.5 eV of the Fermi level it is lowest (0.31) at +1.40 eV."]}, "run_times": {"this_property": ["Our DFT code, r²SCAN single point with density of states (8 atoms, 11×11×11 k-mesh, 21×21×21 k-mesh for the density of states): 41 s on 16 vCPUs (AMD EPYC)."]}}